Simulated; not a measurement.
{"formula": "Ca2Ni4InSb3", "space_group": "P-4m2", "property": "orbital make-up of the electronic states", "method": {"name": "r²SCAN, with Löwdin's projections of the states", "program": "our DFT code", "known_error": "In our tests on 61 crystals, our DFT code and VASP agreed within 0.05 eV on a centre and 1 point on a share nine times in ten, but another choice of orbitals often changes a share by 10 to 60% of itself, and typically moves a centre by 0.1 eV, or by 0.3 for an early metal's d and 0.7 for a metal's p."}, "notes": ["Our DFT code projects the states on free atoms' orbitals, made orthogonal by Löwdin's method, and our own script averages over energy, so counts and shares are approximate.", "A shell's centre is the mean energy of the middle 80% of its filled states, over all its element's atoms, and its marks are the means around their 10% and 90% points. Its count includes its share of the bonds, so a formally empty shell has one too.", "Energies are from the Fermi level, and states are counted down to −12 eV, or −17 for In 5s, In 5p, Sb 5s and Sb 5p. A shell may have gaps between its marks, so its centre is a mean and needn't be a level. Weight in a distant band can pull a mark far out, and the centre too.", "Densities of states are of both spins, and are converged to about 5%, except beside narrow peaks and in dips. Those at the Fermi level are averaged over about 0.1 eV, so beside a steep edge they take in its tail.", "The rest of the states lies in shells that aren't named, such as most elements' outer s, or in no orbital, as between the atoms. Most metals' empty p shells aren't projected on, so their neighbours' counts and shares take in part of that weight.", "The empty d shell of Ca is projected on for the shares, and not for the counts.", "The d shell of Ca is wide enough to take in part of the neighbours' states, so its weight at the Fermi level can be too high.", "These states are calculated without spin–orbit coupling, which would split In 5p and Sb 5p."], "structure": {"cell": {"a": 4.342, "c": 10.32}, "sites": [["Ca", "2g", 0, 0.5, 0.2388], ["Ni", "1a", 0, 0, 0], ["Ni", "1b", 0.5, 0.5, 0], ["Ni", "2g", 0, 0.5, 0.6324], ["In", "1c", 0.5, 0.5, 0.5], ["Sb", "1d", 0, 0, 0.5], ["Sb", "2g", 0, 0.5, 0.8724]], "relaxed_in": "r²SCAN", "starting_structure": "a calculated one from the Alexandria database"}, "values": {"filled_shells": {"Ni 3d": {"electrons_per_atom": 9.0, "centre_eV": -1.8, "lower_mark_eV": -3.2, "upper_mark_eV": -0.8}, "In 5s": {"electrons_per_atom": 1.3, "centre_eV": -5.96, "lower_mark_eV": -9.2, "upper_mark_eV": -2.1}, "In 5p": {"electrons_per_atom": 2.5, "centre_eV": null, "lower_mark_eV": null, "upper_mark_eV": -0.5}, "Sb 5s": {"electrons_per_atom": 1.6, "centre_eV": -10.12, "lower_mark_eV": -11.2, "upper_mark_eV": -5.9}, "Sb 5p": {"electrons_per_atom": 4.0, "centre_eV": -3.67, "lower_mark_eV": -5.7, "upper_mark_eV": -1.0}}, "states_at_the_fermi_level_per_eV_per_atom": 0.55, "mean_states_per_eV_per_atom_in_ranges_from_the_fermi_level": {"−1.5 to 0 eV": 0.93, "−0.3 to 0 eV": 0.55, "0 to 0.3 eV": 0.48, "0 to 1.5 eV": 0.37}, "shares_at_the_fermi_level_percent": {"Ni 3d": 46, "Sb 5p": 23, "Ca 3d": 13, "In 5p": 7, "Sb 5s": 2, "In 5s": 1, "the rest": 8}, "states_at_the_fermi_level_per_eV_per_atom_of_its_element": {"Ca 3d": 0.36, "Ni 3d": 0.63, "In 5s": 0.058, "In 5p": 0.38, "Sb 5s": 0.032, "Sb 5p": 0.42}}, "ground_state": {"method": "r²SCAN", "program": "our DFT code", "energy_above_hull_meV_per_atom": 31, "magnetic_order": "none"}, "notes_on_the_results": {"notes": ["Part of In 5p lies far down, among the s bands, which pull its lower mark down to −9.5 eV, and can pull its centre too, which comes out at −3.40 eV, so neither is given as a value.", "Within 1.5 eV of the Fermi level the density of states, per eV and atom and averaged over about 0.1 eV, is highest (2.56) at the lower end of that range. Within 1.5 eV of the Fermi level it is lowest (0.27) at +1.30 eV."]}, "run_times": {"this_property": ["Our DFT code, r²SCAN single point with density of states, 2 runs (10 atoms, 256 k-points, 1,575-point k-mesh for the density of states): 32 to 39 s each on 16 vCPUs (AMD EPYC).", "Of these, the runs added for the analysis of the shells (methods run: r²SCAN) used 10 vCPU-minutes.", "Of these, the runs added for the analysis of the Fermi level (methods run: r²SCAN) used 8.5 vCPU-minutes.", "A calculation may also rest on runs that weren't added for it."]}}